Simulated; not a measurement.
{"formula": "Rb3K3HgF8", "space_group": "R-3m", "property": "lattice thermal conductivity", "of": {"temperature_K": 300}, "method": {"name": "the phonons' Boltzmann equation with three-phonon, four-phonon and isotope scattering, and wave-like tunnelling between branches, on forces from r²SCAN", "program": "The DFT code, phono3py 4.13 and FourPhonon 1.3, with our own scripts for the force constants", "known_error": "In our tests near 300 K, some in PBEsol, crystals that were too anharmonic for this method or had imaginary modes came out at 0.3 to 4 times the measured value."}, "notes": ["Rb and K are ordered here on sites with like surroundings, over which a real sample may mix them at random. The conductivity is the ordered model's. Scattering by disorder is left out, so the disordered alloy's may be several times lower, above all where it mixes unlike masses.", "An element's sites are numbered in the order in which the structure lists them.", "Wavevectors q are in the reciprocal axes of the conventional cell.", "The values leave out spin–orbit coupling.", "The remaining notes are on the crystal's structure and ground state.", "The gap of a halide in r²SCAN is typically 25 to 35% too narrow, by our tests."], "caution": "Some of these results are doubtful; see the notes after them.", "values": {"conductivity_W_per_m_K": null}, "structure": {"cell": {"a": 7.605, "c": 19.161}, "sites": [["Rb", "9d", 0.5, 0, 0.5], ["K", "9e", 0.5, 0, 0], ["Hg", "3a", 0, 0, 0], ["F", "6c", 0, 0, 0.2552], ["F", "18h", 0.1465, 0.8535, 0.0684]], "relaxed_in": "r²SCAN", "starting_structure": "a calculated one from the Alexandria database"}, "ground_state": {"method": "r²SCAN", "program": "dft", "energy_above_hull_meV_per_atom": 14, "magnetic_order": "none"}, "notes_on_the_results": {"notes": ["The conductivity isn't settled, since in displacements as large as thermal motion's at 300 K the cubic forces are 40.8% of the harmonic ones, and we trust force constants of the lattice at rest only up to 30%. Its phonons' widths are on average 7.7% of their frequencies. The fitted force constants give no imaginary phonon.", "The solution itself came to 1.29 W/(m K), as a mean over directions. That and the figures below may be far off, and count as no values. In our tests, crystals that were too anharmonic mostly came out at 0.4 to 0.9 times their measured conductivities, but CuI at 4 times. The force constants were fitted to the forces in 84 randomly displaced supercells, with Born charges found by perturbation theory with r²SCAN.", "By direction, the solution came to 1.23 W/(m K) in the plane of a and b, and 1.41 along c.", "The heat capacity is 1.84 MJ/(m³ K). In displacements as large as classical thermal motion's, the cubic forces are 41% of the harmonic ones. The strongest bonds set that figure, which says little of a loosely held atom. Over all the modes, most of which carry little heat, the phonons' widths are on average 7.7% of their frequencies. Four-phonon collisions make 13% of the scattering of those that carry the heat.", "Half of the heat is carried by phonons below 32 cm⁻¹, and nine tenths below 111, in a spectrum that reaches 340 and whose widest gap runs from 317 to 337. Half is carried by free paths of over 15 nm, in modes that hold 1.0% of the heat capacity. Half is carried by phonons that are faster than 1.6 km/s, and half by those that live longer than 8.6 ps. These medians follow whichever modes still carry the heat, so more scattering can raise them.", "By frequency, in steps of 20 cm⁻¹ from zero, the shares of the heat are 20, 42, 17, 6, 3, 2, 3 and 2%, with 4% above 160. By branch, counted from the lowest at each wavevector, the first 6 carry 31, 22, 19, 5, 2 and 1%, and the other 39 together 19%.", "These are the 8 modes with the largest shares of the heat on this mesh of 441 wavevectors, each with its number of equivalent wavevectors, its frequency, speed and lifetime, and their joint share: branch 2 at q = (0, 1/7, 1/3), ×6, 15 cm⁻¹, 1.6 km/s, 65 ps, 4.5%; branch 3 at q = (0, 0, 1/3), ×2, 20 cm⁻¹, 3.4 km/s, 43 ps, 4.5%; branch 1 at q = (0, 1/7, 1/3), ×6, 15 cm⁻¹, 1.5 km/s, 68 ps, 4.2%; branch 3 at q = (1/7, 0, 0), ×6, 25 cm⁻¹, 3.4 km/s, 11 ps, 4.2%; branch 1 at q = (1/7, 1/7, 0), ×6, 20 cm⁻¹, 1.6 km/s, 54 ps, 3.2%; branch 3 at q = (1/7, 0, 1/3), ×6, 31 cm⁻¹, 3.1 km/s, 11 ps, 2.9%; branch 2 at q = (1/7, 0, 0), ×6, 15 cm⁻¹, 2.2 km/s, 15 ps, 2.4%; branch 1 at q = (1/7, 0, 1/3), ×6, 17 cm⁻¹, 2.0 km/s, 21 ps, 2.4%. The modes nearest Γ also stand for the longer waves that the mesh misses, so their shares, and those of the lowest frequencies, depend on the mesh.", "It would be 12% higher without four-phonon scattering, the same with one isotope of each element, and the same by relaxation times. Tunnelling between modes gives 20% of it, or 0.25 W/(m K), which is left out of the shares of the heat above. Our own correction for the longest sound waves, which phono3py's mesh samples poorly, gives 10% of the conductivity. In grains of 100 nm, whose walls scatter every phonon, it is 1.07 W/(m K), or 83% as much. That includes 0.25 W/(m K) of tunnelling, which was calculated again with the walls' scattering added to the modes' widths. Of the heat in those grains, tunnelling aside, half is carried below 38 cm⁻¹ and nine tenths below 127, and the lowest three branches carry 65%. With tunnelling, the conductivity within such a grain is 1.05 W/(m K) along a, 1.05 along b and 1.11 along c. Tunnelling isn't calculated again for the mean values without four-phonon scattering and with one isotope of each element, but is held at 0.25 W/(m K).", "By the fitted force constants, the lowest optical mode at Γ is 41 cm⁻¹, moving the atoms mostly perpendicular to c, with 90% of its kinetic energy on Rb; and the lowest mode of the waves that double the cell, at q = (0, 1/2, 1), is 36 cm⁻¹, moving the atoms mostly perpendicular to c, with 70% of its kinetic energy on Rb, 16% on F (11% on F2) and 14% on K. Under 40 cm⁻¹ the fit can be off by tens of cm⁻¹, and can hide a weak instability. A mode can be low because its atoms are heavy, so these shares needn't show which atom is held most loosely.", "At 300 K its phonons are strongly damped. Heat then also shifts their frequencies, which is left out, and can change the value by a third or more.", "A separate calculation of its harmonic spectrum, by frozen waves, found no imaginary mode at its own wavevectors."]}, "run_times": {"this_property": ["Drawing of randomly displaced supercells: 2 s on 4 vCPUs (AMD EPYC).", "r²SCAN single point, 60 runs: from 6 s (75 atoms, 2 k-points) to 27 s (75 atoms, 4 k-points) on 16 vCPUs, summing to 13 min.", "r²SCAN single point, 28 runs: from 21 s (60 atoms, 2 k-points) to 32 s (45 atoms, 4 k-points) on 4 vCPUs (Intel Xeon), summing to 12 min.", "r²SCAN DFPT permittivity and Born charges with their ground state (15 atoms, 3×3×3 k-mesh, further k-points of its own for the field's response): 18 s on 16 vCPUs (Intel Xeon).", "phono3py and FourPhonon, phonon Boltzmann transport with three-phonon scattering and randomly sampled four-phonon processes, after a fit of force constants to given forces (15 atoms, 441 three-phonon q-points): 3.2 min on 16 vCPUs (AMD EPYC).", "Together these used 5.3 vCPU-hours."]}}